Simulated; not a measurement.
{"material": "amorphous SiO₂/largely crystalline HfO₂ with an oxide layer of 50% Hg and 50% Sn", "family": "dipole layers between amorphous silica and largely crystalline hafnia", "design": {"dopant": "Hg", "codopant": "Sn", "share": 50}, "added_cations_1e14_per_cm2": {"Hg": 3.63, "Sn": 3.63}, "method": "Learned potentials made this structure. NEP89 quenched the two films, and PET-MAD relaxed them, and then, with every mass set to 25 u, melted the middle of the stack at 5000 K, held it at 3200 K for 4.5 ps, cooled it to 1400 K in 9 ps and then to 100 K, and relaxed it. r²SCAN at 500 eV (PAW, Γ point, dipole correction) then relaxed it for up to 12 steps, towards 0.12 eV/Å. Atoms tagged 0 stayed where the potentials put them, and those tagged 2 moved as one body. The undoped stacks' and crystalline oxides' values were calculated beforehand in the DFT code, with the same PAW files. A threshold shift is the vacuum step of a blank, which is the same stack with a layer of HfO₂, less this stack's.", "check_against_measurements": "This method missed its check: for six elements, differences between mean shifts were 0.32 V off, where 0.25 was allowed and predicting no change gives 0.44. That supports a large change's direction, and not its size. The other quantities are unchecked. No measured shift was compared for Hg. No measured shift was compared for Sn.", "limits": "There is no silicon channel, gate metal or fixed charge, and the layer was put at the interface by hand. The potentials have no explicit long-range electrostatics. PET-MAD's energies favour large dipoles more than r²SCAN's do, so it probably exaggerates differences between layers. The slab's free faces can set its gap. The melt's height is fixed by an assumed volume for each oxide, which the added thickness mostly repeats.", "note": "This is one small glass. Its step scatters from glass to glass by 0.6 to 1.2 V, depending on the layer, so only the mean of many is a prediction. A state's shares are as the DFT code divides it among the atoms, and another division would give other shares.", "zero_of_the_shifts": "The blank only adds HfO₂ to HfO₂, which should shift nothing, yet its vacuum step lies 0.26 ± 0.05 V from that of the stack with no layer, for an unknown cause. So the zero of these shifts is unsure by about that much, and those from the blank were mostly more negative than the measured ones.", "threshold_shift_of_all_cells_V": {"mean": -0.387, "standard_error": 0.074, "cells": 104, "mean_from_the_stack_with_no_layer": -0.126}, "r2SCAN": {"vacuum_step_hafnia_less_silica_eV": -1.271, "slab_gap_eV": 2.626, "highest_filled_state_shares": {"O": 0.95, "Si": 0.0, "Hf": 0.04, "Sn": 0.0, "Hg": 0.01}, "lowest_empty_state_shares": {"O": 0.53, "Si": 0.02, "Hf": 0.04, "Sn": 0.08, "Hg": 0.34}, "threshold_shift_V": -0.356, "largest_force_left_eV_per_angstrom": 0.116, "dopants": {"Hg": {"effective_coordination_number": 2.52, "oxygen_bond_angstrom": 2.075, "share_of_its_oxygens_on_Si": 0.38, "share_of_its_oxygens_on_Hf": 0.5}, "Sn": {"effective_coordination_number": 5.07, "oxygen_bond_angstrom": 2.031, "share_of_its_oxygens_on_Si": 0.28, "share_of_its_oxygens_on_Hf": 0.61}}, "Si_O_Si_bridges": 44, "oxygens_on_one_Si": 8, "O_O_bonds": 0}, "structure_from_the_learned_potentials": {"cell_angstrom": [10.5, 10.5, 29.0], "elements": "O O O Si O Si Si Si O O O O O O Si O Si Si O O O O O O Si O Si O O Si Si Si O Si O O O Si Si O O O O O O O O Si O O O Si O Si O O O O O O Si O Si O Si O Si O Si O Si O O O O O O O Hf O O O O O O Hf Hf Hf O Hf O Hf O O Hf O O O O O O O O O O Hf O O Hf O O O O Hf O Hf Hf O O O O Hf O Hf O O Hf O O O Hf Hf O O Hf Hf Hf Hf O Hf Hf O O Hf Sn O Hg O Hg O Hg Sn O O O Sn Hg O O O O O Sn O", "tags": "10100011111111100111100011000101010111110011101110101110000000100111000011211211212212221111122212121121122211221111222221211221111121222221222111111111111111111111", "positions_angstrom": [[7.266, 0.578, 14.327], [4.009, 0.845, 5.694], [1.279, 1.681, 11.846], [4.506, 9.771, 5.809], [3.148, 3.468, 6.161], [2.521, 4.906, 6.758], [2.793, 4.706, 9.569], [8.889, 2.986, 9.194], [2.821, 4.755, 15.601], [6.161, 6.078, 13.786], [9.319, 1.145, 12.588], [9.908, 8.466, 12.712], [1.426, 5.217, 10.356], [3.746, 5.316, 10.764], [3.422, 1.582, 14.61], [4.399, 2.02, 8.054], [7.486, 9.611, 6.0], [3.901, 2.104, 9.618], [3.46, 0.866, 13.127], [3.359, 0.806, 10.419], [7.648, 9.676, 12.128], [7.993, 0.663, 5.859], [10.472, 0.589, 6.244], [8.596, 8.468, 5.586], [7.774, 0.69, 12.764], [5.523, 7.127, 11.516], [9.773, 7.464, 6.142], [3.448, 8.718, 5.098], [9.188, 4.302, 8.271], [2.522, 0.665, 11.821], [3.411, 1.947, 6.757], [6.589, 6.126, 12.216], [0.634, 7.739, 5.252], [10.305, 2.319, 12.01], [2.069, 1.305, 7.415], [1.967, 9.644, 11.807], [2.13, 7.088, 12.14], [8.632, 8.43, 11.715], [2.373, 5.543, 11.689], [7.383, 3.108, 9.725], [2.666, 6.396, 6.05], [0.243, 10.16, 8.639], [9.049, 8.61, 10.139], [2.639, 3.112, 9.549], [2.469, 4.52, 12.899], [9.349, 5.873, 6.069], [5.719, 9.459, 9.926], [2.133, 8.271, 11.012], [1.004, 7.994, 9.922], [8.902, 1.745, 8.137], [5.01, 2.79, 10.553], [9.834, 4.478, 6.783], [3.506, 8.157, 10.202], [6.494, 3.097, 11.056], [9.818, 2.774, 10.507], [1.863, 9.152, 6.938], [10.144, 7.732, 7.719], [6.03, 9.548, 5.228], [9.42, 3.087, 5.978], [0.948, 4.583, 6.932], [9.185, 1.55, 6.537], [3.348, 5.159, 8.115], [5.082, 7.93, 10.224], [7.209, 9.273, 7.563], [2.166, 7.961, 5.824], [6.912, 1.896, 12.076], [10.302, 8.636, 9.08], [6.622, 4.588, 11.709], [1.078, 0.036, 7.299], [4.611, 9.432, 7.407], [5.838, 8.989, 8.361], [5.655, 7.423, 8.75], [3.138, 5.704, 18.085], [3.065, 0.828, 20.095], [1.682, 4.324, 23.85], [1.96, 2.231, 14.819], [3.371, 9.742, 18.166], [4.121, 0.815, 23.9], [9.751, 0.804, 18.632], [10.452, 7.698, 16.383], [1.717, 2.578, 21.893], [7.93, 4.228, 16.175], [1.681, 0.824, 23.846], [6.934, 7.819, 23.851], [0.548, 0.777, 20.231], [5.558, 4.318, 22.377], [0.31, 4.321, 22.374], [8.227, 6.067, 23.474], [0.674, 4.341, 20.296], [7.196, 2.515, 19.703], [5.696, 5.995, 18.3], [1.954, 5.976, 19.829], [0.344, 2.581, 18.334], [4.124, 4.317, 23.901], [5.558, 0.816, 22.378], [9.371, 0.82, 23.902], [8.313, 7.743, 19.929], [1.719, 9.569, 21.892], [8.701, 9.552, 18.204], [9.374, 4.319, 23.9], [3.173, 4.297, 20.196], [0.635, 6.151, 18.328], [9.69, 2.572, 22.084], [3.099, 7.791, 19.732], [5.88, 4.285, 20.241], [8.225, 9.567, 23.476], [9.695, 9.572, 22.087], [4.442, 2.567, 22.087], [7.216, 9.507, 19.756], [8.339, 4.217, 19.523], [6.968, 6.07, 21.891], [9.693, 6.07, 22.081], [0.531, 7.978, 20.131], [4.466, 4.247, 18.696], [5.793, 7.831, 20.114], [1.658, 6.155, 16.573], [8.224, 2.569, 23.477], [4.443, 9.566, 22.084], [6.97, 9.564, 21.893], [6.933, 4.321, 23.847], [1.683, 7.818, 23.844], [4.49, 0.92, 18.673], [1.719, 6.066, 21.888], [9.778, 7.767, 18.415], [5.838, 7.893, 16.355], [4.444, 6.067, 22.084], [0.307, 0.823, 22.377], [5.788, 0.865, 20.24], [0.275, 4.48, 16.252], [5.75, 2.588, 18.251], [1.986, 9.57, 19.794], [1.804, 2.644, 19.78], [9.375, 7.817, 23.897], [8.323, 0.788, 20.074], [0.31, 7.818, 22.372], [5.562, 7.816, 22.377], [2.974, 6.066, 23.473], [2.973, 2.569, 23.475], [4.123, 7.816, 23.901], [7.217, 6.009, 19.699], [2.975, 9.566, 23.475], [6.967, 2.568, 21.894], [6.93, 0.818, 23.847], [4.63, 7.905, 18.294], [2.22, 9.678, 16.438], [0.834, 9.881, 18.005], [7.044, 6.162, 16.119], [8.404, 2.169, 17.928], [6.501, 9.488, 15.318], [7.978, 6.95, 11.99], [4.384, 5.324, 14.46], [9.393, 4.042, 17.691], [10.301, 3.537, 13.082], [3.646, 0.466, 15.829], [3.253, 2.591, 18.28], [1.205, 4.022, 14.417], [6.504, 2.914, 15.498], [2.911, 7.806, 16.596], [1.079, 6.256, 14.504], [8.579, 6.147, 18.009], [1.21, 9.686, 14.755], [4.672, 2.619, 14.669], [0.269, 8.019, 14.383], [5.799, 9.685, 18.312]]}, "structure_after_r2SCAN": {"cell_angstrom": [10.5, 10.5, 29.0], "elements": "O O O Si O Si Si Si O O O O O O Si O Si Si O O O O O O Si O Si O O Si Si Si O Si O O O Si Si O O O O O O O O Si O O O Si O Si O O O O O O Si O Si O Si O Si O Si O Si O O O O O O O Hf O O O O O O Hf Hf Hf O Hf O Hf O O Hf O O O O O O O O O O Hf O O Hf O O O O Hf O Hf Hf O O O O Hf O Hf O O Hf O O O Hf Hf O O Hf Hf Hf Hf O Hf Hf O O Hf Sn O Hg O Hg O Hg Sn O O O Sn Hg O O O O O Sn O", "tags": "10100011111111100111100011000101010111110011101110101110000000100111000011211211212212221111122212121121122211221111222221211221111121222221222111111111111111111111", "positions_angstrom": [[7.376, 0.697, 14.3], [4.009, 0.845, 5.694], [1.322, 1.706, 11.812], [4.506, 9.771, 5.809], [3.148, 3.468, 6.161], [2.521, 4.906, 6.758], [2.801, 4.712, 9.562], [8.891, 2.989, 9.181], [2.89, 4.822, 15.5], [6.224, 6.095, 13.724], [9.363, 1.158, 12.508], [9.893, 8.535, 12.624], [1.439, 5.25, 10.329], [3.765, 5.34, 10.731], [3.534, 1.682, 14.49], [4.399, 2.02, 8.054], [7.486, 9.611, 6.0], [3.907, 2.114, 9.605], [3.541, 0.906, 13.042], [3.368, 0.8, 10.366], [7.631, 9.745, 12.098], [7.993, 0.663, 5.859], [10.472, 0.589, 6.244], [8.596, 8.468, 5.586], [7.814, 0.758, 12.719], [5.472, 7.163, 11.517], [9.773, 7.464, 6.142], [3.448, 8.718, 5.098], [9.188, 4.302, 8.271], [2.554, 0.683, 11.777], [3.411, 1.947, 6.757], [6.595, 6.176, 12.147], [0.634, 7.739, 5.252], [10.347, 2.34, 11.959], [2.069, 1.305, 7.415], [1.996, 9.665, 11.776], [2.165, 7.13, 12.102], [8.603, 8.502, 11.652], [2.394, 5.589, 11.647], [7.384, 3.105, 9.697], [2.666, 6.396, 6.05], [0.243, 10.16, 8.639], [8.992, 8.672, 10.074], [2.644, 3.121, 9.554], [2.507, 4.548, 12.835], [9.349, 5.873, 6.069], [5.699, 9.466, 9.921], [2.13, 8.3, 10.962], [0.951, 8.003, 9.938], [8.902, 1.745, 8.137], [5.01, 2.799, 10.548], [9.834, 4.478, 6.783], [3.477, 8.16, 10.119], [6.496, 3.139, 11.023], [9.85, 2.8, 10.469], [1.863, 9.152, 6.938], [10.144, 7.732, 7.719], [6.03, 9.548, 5.228], [9.42, 3.087, 5.978], [0.948, 4.583, 6.932], [9.185, 1.55, 6.537], [3.348, 5.159, 8.115], [5.053, 7.942, 10.202], [7.209, 9.273, 7.563], [2.166, 7.961, 5.824], [6.95, 1.981, 12.072], [10.276, 8.65, 9.066], [6.623, 4.648, 11.625], [1.078, 0.036, 7.299], [4.611, 9.432, 7.407], [5.838, 8.989, 8.361], [5.655, 7.423, 8.75], [3.301, 5.9, 17.881], [3.165, 0.958, 19.845], [1.788, 4.46, 23.618], [2.06, 2.293, 14.728], [3.472, 9.821, 17.967], [4.226, 0.951, 23.668], [9.841, 0.919, 18.41], [10.493, 7.819, 16.189], [1.823, 2.713, 21.662], [8.08, 4.35, 15.94], [1.786, 0.96, 23.615], [7.039, 7.954, 23.619], [0.646, 0.904, 20.0], [5.664, 4.454, 22.145], [0.416, 4.457, 22.143], [8.332, 6.203, 23.243], [0.776, 4.48, 20.054], [7.275, 2.622, 19.477], [5.84, 6.092, 18.078], [2.09, 6.104, 19.622], [0.43, 2.696, 18.119], [4.229, 4.453, 23.669], [5.664, 0.952, 22.146], [9.477, 0.956, 23.671], [8.391, 7.869, 19.697], [1.825, 9.705, 21.661], [8.792, 9.672, 17.984], [9.48, 4.455, 23.668], [3.278, 4.423, 19.959], [0.782, 6.337, 18.135], [9.796, 2.708, 21.853], [3.194, 7.923, 19.545], [5.972, 4.396, 20.014], [8.33, 9.703, 23.244], [9.8, 9.708, 21.855], [4.547, 2.703, 21.855], [7.306, 9.641, 19.517], [8.426, 4.32, 19.333], [7.074, 6.205, 21.66], [9.798, 6.205, 21.849], [0.612, 8.146, 19.922], [4.568, 4.369, 18.469], [5.884, 7.955, 19.883], [1.759, 6.293, 16.388], [8.329, 2.705, 23.246], [4.549, 9.702, 21.853], [7.075, 9.699, 21.662], [7.039, 4.457, 23.616], [1.788, 7.954, 23.612], [4.574, 1.039, 18.41], [1.825, 6.202, 21.656], [9.872, 7.894, 18.224], [5.921, 7.962, 16.172], [4.549, 6.203, 21.852], [0.413, 0.958, 22.145], [5.879, 0.991, 19.987], [0.368, 4.595, 16.12], [5.846, 2.713, 17.994], [2.083, 9.699, 19.579], [1.9, 2.769, 19.546], [9.48, 7.953, 23.665], [8.421, 0.913, 19.85], [0.416, 7.954, 22.14], [5.667, 7.952, 22.146], [3.08, 6.202, 23.241], [3.079, 2.704, 23.244], [4.229, 7.952, 23.669], [7.322, 6.117, 19.493], [3.08, 9.701, 23.243], [7.072, 2.703, 21.663], [7.036, 0.954, 23.616], [4.727, 7.992, 18.097], [2.32, 9.806, 16.241], [0.939, 10.017, 17.779], [7.226, 6.305, 15.944], [8.488, 2.289, 17.714], [6.599, 9.6, 15.24], [7.958, 7.019, 11.902], [4.443, 5.424, 14.398], [9.47, 4.142, 17.508], [10.338, 3.548, 13.039], [3.781, 0.597, 15.728], [3.339, 2.728, 18.05], [1.259, 4.066, 14.336], [6.603, 3.089, 15.313], [2.984, 7.937, 16.328], [1.118, 6.33, 14.361], [8.724, 6.224, 17.835], [1.32, 9.776, 14.56], [4.782, 2.714, 14.502], [0.361, 8.115, 14.226], [5.904, 9.801, 18.062]]}, "run_times": ["melt and quench of 2 cells with the learned potential PET-MAD, 64 runs (164 atoms): 2,399 to 5,592 s each on 4 vCPUs (AMD EPYC, Intel Xeon).", "r²SCAN relaxation, 123 runs (164 atoms): 128 to 1,615 s each on 16 vCPUs (AMD EPYC, Intel Xeon).", "HSE06 single point, 4 runs (164 atoms): 412 to 1,012 s each on 16 vCPUs (AMD EPYC, Intel Xeon)."]}